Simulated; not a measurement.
{"formula": "BaPtF", "space_group": "R-3m", "property": "refractive index and optical absorption", "method": {"name": "r²SCAN by independent particles, moved to HSE06's gap, without excitons, local fields, phonons or spin–orbit coupling", "program": "dft", "known_error": "In our tests on 54 crystals with direct gaps over 1.2 eV, it missed the refractive index measured below the gap by 3% on average, while Abbe numbers were about a quarter too high, and absorption near the edge was often only half the measured."}, "notes": ["If p, d or f levels of Pt form a band edge, spin–orbit coupling mixes them, which can brighten a weak or forbidden transition, though not one that parity forbids, and can shrink the spread between polarisations.", "The onsets share the error of HSE06's gap. We have no test on such crystals, and in our tests on nine compounds of Pd, Pt or Ir without moments, none an oxide, fluoride or chloride, HSE06 missed the measured gap by 0.3 eV on average, either way.", "Coordinates of k are in the reciprocal axes of the conventional cell."], "caution": "Some of these results are doubtful; see the notes after them.", "values": {"refractive_index_at_long_wavelengths": 3.06, "electronic_permittivity": 9.66, "refractive_index_at_589_nm": 4.19, "refractive_index_at_589_nm_by_polarisation": {"across c": 5.09, "along c": 2.39}, "birefringence_at_long_wavelengths": 1.198, "birefringence_at_589_nm": 2.702, "abbe_number": null, "onset_of_direct_absorption_at_1_per_μm_eV": 1.58, "onset_above_band_gap_eV": 0.79, "onset_of_direct_absorption_at_10_per_μm_eV": 1.76, "direct_absorption_at_589_nm_per_μm": 27, "efficiency_of_an_ideal_solar_cell_0.5_μm_thick_by_direct_absorption_percent": 11.7}, "structure": {"cell": {"a": 4.382, "c": 25.036}, "sites": [["Ba", "6c", 0, 0, 0.0934], ["Pt", "6c", 0, 0, 0.3346], ["F", "6c", 0, 0, 0.2007]], "relaxed_in": "r²SCAN", "starting_structure": "a calculated one from the Alexandria database"}, "ground_state": {"method": "r²SCAN", "program": "dft", "energy_above_hull_meV_per_atom": 66, "magnetic_order": "none"}, "notes_on_the_results": {"notes": ["Every transition is moved up by 0.31 eV, which makes the least direct gap 1.58 eV, as in HSE06. The band gap in HSE06 is 0.79 eV, and without phonons nothing is absorbed between the two.", "The transition across r²SCAN's least direct gap, at the zone-boundary point k = (0.5, 0, 0.5), is weak: its Kane energy 2|p|²/m is 0.69 eV, as a mean over polarisations (1.0 across c and 0.00 along c). The first transition at that point whose mean Kane energy is 1 eV or more lies 1.04 eV higher.", "Some polarisation reaches 1 per μm at 1.58 eV, and at 3.20 eV all of them do, a spread of 1.61 eV. By axis, it is first reached at 1.58 eV across c and 3.20 eV along c.", "Up to 9 eV, the mean ε₂, smoothed by 0.1 eV, has peaks of 15 at 2.6 eV, 4.8 at 5.6 eV and 3.1 at 7.6 eV.", "Light of 589 nm lies above the direct gap, so the index there is the real part of a complex one, which we haven't tested and which can change fast with the wavelength. The mean index doesn't rise from 656 nm to 486, where it is 4.47 and 3.55, so it has no Abbe number.", "The mean indices, the absorption, its onsets and the efficiency are from n and k averaged over the three principal polarisations, whose permittivities are the eigenvalues of the complex tensor. The electronic permittivity is the mean of those eigenvalues in the static limit, and so needn't be the mean index squared. At 589 nm the three polarisations have indices of 2.39, 5.09 and 5.09, and coefficients 4πk/λ of 0.17, 40 and 40 per μm. Where the polarisations differ much, a real film or powder can be far from their mean, depending on its grains' size and orientation.", "Sunlight (AM1.5G) offers 55.1 mA/cm² above the band gap of 0.79 eV, of which a film 500 nm thick on a mirror, with no reflection at its front, absorbs 26.0 by direct transitions. With only the radiative loss of a perfect absorber with that gap, a film's efficiency would be 11.7%. With so indirect a gap a real film also absorbs with a phonon's help, as silicon does, and could be far more efficient.", "Spin–orbit coupling, which is left out, narrows the least direct gap by 0.34 eV, and may move the onsets by as much. A solar cell's efficiency could be far from this one.", "The remaining notes are on the crystal's structure and ground state.", "In our tests on compounds of Rh, Ir, Pd, Pt or Au with oxygen or a halogen, so narrow a gap in r²SCAN was typically 45 to 65% narrower than HSE06's, which may itself be too wide."]}, "run_times": {"this_property": ["HSE06 single point with band energies (6 atoms, 108 k-points, bands at 4 k-points): 17 s on 16 vCPUs (AMD EPYC).", "HSE06 single point (6 atoms, 108 k-points): 11 s on 16 vCPUs (AMD EPYC).", "r²SCAN single point with independent-particle optics (6 atoms, 256 k-points, 82 bands, k·p interpolation between the k-points): 37 s on 4 vCPUs (AMD EPYC).", "r²SCAN single point with independent-particle optics (6 atoms, 256 k-points, 1 k-point for the optics, 30 empty bands): 10 s on 4 vCPUs (AMD EPYC).", "Together these used 11 vCPU-minutes."]}}